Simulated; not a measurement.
{"formula": "CuPdSbSe3", "space_group": "P2_12_12_1", "property": "elastic stiffness", "method": {"name": "r²SCAN, from the stresses under strains of about 1% with the atoms relaxed, at 0 K", "program": "dft", "known_error": "In our tests of r²SCAN on semiconductors and insulators without moments, the bulk modulus was typically 6% from the measured one (167 crystals), and the shear modulus 4%, mostly too high (57)."}, "notes": ["The constants are the independent ones, in Voigt's notation, with x along a and y in the plane of a and b.", "The first three moduli are a polycrystal's, as Hill's means of Reuss's and Voigt's bounds, and they give the sound speeds and the Debye temperature. The hydrostatic bulk modulus is a single crystal's, in the limit of zero pressure. The minimum conductivity is Cahill's estimate of what vibrations alone would carry in the same solid fully disordered, at high temperature, and isn't the crystal's.", "An elastically stable crystal can still have unstable vibrations.", "The values leave out spin–orbit coupling.", "The remaining notes are on the crystal's structure and ground state.", "r²SCAN puts Cu's and Ag's filled d levels too high, so such a compound's gap is typically 0.6 to 1.1 eV too narrow, and can close."], "values": {"bulk_modulus_GPa": 40.6, "shear_modulus_GPa": 18.3, "young_modulus_GPa": 47.8, "poisson_ratio": 0.3, "elastically_stable": true, "elastic_constants_GPa": {"C11": 42.3, "C12": 31.4, "C13": 30.5, "C22": 80.6, "C23": 32.8, "C33": 72.3, "C44": 14.9, "C55": 24.3, "C66": 24.5}, "density_g_per_cm3": 6.38, "hydrostatic_bulk_modulus_GPa": 38.5, "bulk_modulus_bounds_GPa": [38.5, 42.7], "shear_modulus_bounds_GPa": [17.2, 19.4], "universal_anisotropy_index": 0.75, "bulk_over_shear_modulus": 2.22, "young_moduli_along_x_y_z_GPa": [24.7, 55.2, 48.5], "linear_compressibilities_along_x_y_z_per_TPa": [17.5, 3.65, 4.81], "longitudinal_sound_speed_km_per_s": 3.19, "transverse_sound_speed_km_per_s": 1.7, "mean_sound_speed_km_per_s": 1.9, "debye_temperature_K": 199, "minimum_lattice_thermal_conductivity_W_per_m_K": 0.45}, "structure": {"cell": {"a": 5.195, "b": 7.931, "c": 13.363}, "sites": [["Cu", "4a", 0.0316, 0.1141, 0.4377], ["Pd", "4a", 0.009, 0.6344, 0.7503], ["Sb", "4a", 0.0531, 0.1247, 0.1314], ["Se", "4a", 0.2192, 0.1339, 0.9138], ["Se", "4a", 0.2316, 0.6303, 0.9155], ["Se", "4a", 0.2504, 0.6183, 0.2039]], "relaxed_in": "r²SCAN", "starting_structure": "a calculated one from the Open Quantum Materials Database"}, "ground_state": {"method": "r²SCAN", "program": "dft", "energy_above_hull_meV_per_atom": 0, "magnetic_order": "none"}, "run_times": {"this_property": ["r²SCAN relaxation in a fixed cell for the elastic constants, 7 runs (24 atoms, 96 k-points): from 2.8 min to 4.9 min (both of those: 6 steps) on 16 vCPUs (Intel Xeon), summing to 24 min.", "r²SCAN single point for the elastic constants (24 atoms, 96 k-points): 76 s on 16 vCPUs (Intel Xeon).", "Together these used 6.8 vCPU-hours."]}}